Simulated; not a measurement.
{"formula": "Ca2SiS4", "space_group": "P2_1", "property": "orbital make-up of the electronic states", "method": {"name": "r²SCAN, with Löwdin's projections of the states", "program": "our DFT code", "known_error": "In our tests on 61 crystals, our DFT code and VASP agreed within 0.05 eV on a centre and 1 point on a share nine times in ten, but another choice of orbitals often changes a share by 10 to 60% of itself, and typically moves a centre by 0.1 eV, or by 0.3 for an early metal's d and 0.7 for a metal's p."}, "notes": ["Our DFT code projects the states on free atoms' orbitals, made orthogonal by Löwdin's method, and our own script averages over energy, so counts and shares are approximate.", "A shell's centre is the mean energy of the middle 80% of its filled states, over all its element's atoms, and its marks are the means around their 10% and 90% points. Its count includes its share of the bonds, so a formally empty shell has one too.", "Energies are from the valence-band top, and states are counted down to −17 eV. A shell may have gaps between its marks, so its centre is a mean and needn't be a level. Weight in a distant band can pull a mark far out, and the centre too.", "The shares of the highest filled and the lowest empty state are means over any states that are degenerate with them. Those within 0.3 eV can differ, since a flatter band nearby can outweigh that state.", "The rest of the states lies in shells that aren't named, such as most elements' outer s, or in no orbital, as between the atoms. Most metals' empty p shells aren't projected on, so their neighbours' counts and shares take in part of that weight.", "The empty d shell of Ca is projected on for the shares, and not for the counts.", "The d shell of Ca is wide enough to take in part of the neighbours' states, so its weight in the filled states can be too high.", "The remaining notes are on the crystal's structure and ground state.", "The gap in r²SCAN is typically 20 to 30% too narrow, by our tests."], "caution": "The crystal's structure or ground state is in some doubt; see the notes after the results.", "structure": {"cell": {"a": 6.425, "b": 6.667, "c": 7.676, "beta": 107.52}, "sites": [["Ca", "2a", 0.2179, 0, 0.0505], ["Ca", "2a", 0.2568, 0.0138, 0.5641], ["Si", "2a", 0.2361, 0.4623, 0.8053], ["S", "2a", 0.0077, 0.7348, 0.2619], ["S", "2a", 0.0387, 0.7247, 0.752], ["S", "2a", 0.4153, 0.4205, 0.0821], ["S", "2a", 0.4322, 0.4281, 0.629]], "relaxed_in": "r²SCAN", "starting_structure": "a calculated one from the Open Quantum Materials Database"}, "values": {"filled_shells": {"Si 3p": {"electrons_per_atom": 2.3, "centre_eV": null, "lower_mark_eV": null, "upper_mark_eV": -2.9}, "S 3p": {"electrons_per_atom": 5.0, "centre_eV": -1.88, "lower_mark_eV": -4.4, "upper_mark_eV": -0.4}}, "shares_within_0.3_eV_of_the_valence_band_top_percent": {"S 3p": 93, "Ca 3d": 4, "the rest": 2}, "shares_within_0.3_eV_of_the_conduction_band_bottom_percent": {"Ca 3d": 73, "S 3p": 7, "Si 3p": 6, "the rest": 13}, "shares_of_the_highest_filled_state_percent": {"S 3p": 95, "Ca 3d": 3, "the rest": 2}, "shares_of_the_lowest_empty_state_percent": {"Ca 3d": 77, "S 3p": 6, "Si 3p": 6, "the rest": 11}}, "ground_state": {"method": "r²SCAN", "program": "our DFT code", "energy_above_hull_meV_per_atom": 39, "magnetic_order": "none"}, "notes_on_the_results": {"notes": ["Part of Si 3p lies far down, among the s bands, which pull its lower mark down to −12.0 eV, and can pull its centre too, which comes out at −6.66 eV, so neither is given as a value.", "The remaining notes are on the crystal's structure and ground state.", "The crystal lies 39 meV per atom above another structure of this formula, one from the Materials Project in space group Pnma."]}, "run_times": {"this_property": ["Our DFT code, r²SCAN single point with density of states, 2 runs (14 atoms, 4×4×4 k-mesh, 648-point k-mesh for the density of states): 46 to 50 s each on 16 vCPUs (AMD EPYC).", "Of these, the runs added for the analysis of the shells (methods run: r²SCAN) used 13 vCPU-minutes.", "Of these, the runs added for the analysis of the band edges (methods run: r²SCAN) used 12 vCPU-minutes.", "A calculation may also rest on runs that weren't added for it."]}}